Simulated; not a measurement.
{"formula": "YCr6Ge6", "space_group": "Amm2", "property": "vacancy", "of": {"defect": "Cr vacancy", "site": ["Cr", "4c", 0.253, 0, 0.4798], "charge": 0}, "method": {"name": "r²SCAN supercell, relaxed in a fixed cell", "program": "dft", "known_error": "In 25 pure metals the vacancy's energy was 0.3 eV from the measured one on average and up to 1.1 eV off; no alloy or metallic compound was checked, and of magnetic compounds only two oxides, whose O vacancies were 0.3 and 0.9 eV too high."}, "notes": ["It is in an antiferromagnetic supercell of 52 atoms that repeats every 9.8 Å.", "In the compound the chemical potential of Cr is at most its element's, and wherever it is lower, the vacancy costs less by as much.", "An element's sites are numbered in the order in which the structure lists them.", "The remaining notes are on the crystal's structure and ground state.", "r²SCAN can give a metal moments that are too large, or that the real one lacks, and can choose the wrong order.", "r²SCAN's large moments on Cr made several metals' volumes over 5% too large in our tests."], "caution": "The crystal's structure or ground state is in some doubt; see the notes after the results.", "values": {"formation_energy_with_its_atom_put_in_its_element_eV": 0.59, "the_same_with_no_atom_moved_eV": 0.75, "element_as": "antiferromagnetic bcc Cr (space group Im-3m)", "change_of_net_moment_muB": 4.7}, "structure": {"cell": {"a": 8.286, "b": 9.376, "c": 5.295}, "sites": [["Y", "2a", 0, 0, 0], ["Cr", "4c", 0.253, 0, 0.4798], ["Cr", "8f", 0.2508, 0.2437, 0.2621], ["Ge", "4c", 0.3473, 0, 0.9801], ["Ge", "4d", 0, 0.1619, 0.5073], ["Ge", "4e", 0.5, 0.1647, 0.5145]], "relaxed_in": "r²SCAN", "starting_structure": "a calculated one from the Materials Project"}, "ground_state": {"method": "r²SCAN", "program": "dft", "energy_above_hull_meV_per_atom": 0, "magnetic_order": "antiferromagnetic"}, "notes_on_the_results": {"notes": ["Of the sites that DFT relaxed, the cheapest is Cr1.", "Relaxing moves the nearest atoms: 4 Cr by 0.07 Å inwards on average; 6 Ge by between 0.07 Å inwards and 0.10 Å outwards.", "A learned potential (PET-OMat) gave DFT its first guesses, and found no other low minimum by pushing the atoms around this vacancy. Also relaxed: Cr2, 0.35 eV higher (its largest move is Cr's 0.14 Å). That comparison is only on the relaxation's coarser k-points.", "The remaining notes are on the crystal's structure and ground state.", "The crystal's relaxation began in space group P6/mmm with 13 atoms in the primitive cell, and didn't keep that symmetry.", "A non-collinear magnetic order, of which none was calculated, is likely to be lower."]}, "run_times": {"this_property": ["The learned potential PET-OMat, relaxations of a supercell with a vacancy (51 atoms, 2 defect positions): 21 s on 16 vCPUs (AMD EPYC).", "r²SCAN relaxation in a fixed cell, 3 runs (3×3×3 k-mesh, spin-polarised): from 1.9 min (52 atoms, 5 steps) to 3.9 min (51 atoms, 6 steps) on 16 vCPUs, summing to 7.9 min.", "r²SCAN single point, 5 runs (spin-polarised): from 17 s (26 atoms, 54 k-points) to 7.6 min (51 atoms, 180 k-points) on 16 vCPUs (Intel Xeon), summing to 13 min.", "Together these used 5.7 vCPU-hours.", "Its runs, timed or not, include those on the perfect crystal, but not any shared ones behind its element's energy."]}}